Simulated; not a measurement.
{"material": "amorphous Si₈₈Zr₁₂ oxynitride with 78% N", "family": "silicate glasses and oxynitrides", "design": {"base": "Si", "second": "Zr", "second_percent": 12, "third": null, "third_percent": 0, "fourth": null, "fourth_percent": 0, "nitrogen": 78}, "nominal_atomic_percent": {"N": 46.02, "O": 12.98, "Si": 36.08, "Zr": 4.92}, "method": "One cell of this glass, which learned potentials quenched from the melt and DFT then relaxed. One cell's values scatter about the glass's. Springs kept the hot anions from pairing. So fast a quench leaves more disorder than a real glass has, and the composition may really crystallise or unmix. VASP then calculated the cells in r²SCAN+rVV10 at one k-point, without spin. A cell counts as relaxed if no force is over 0.15 eV/Å. A learned potential proposes how the ions follow a strain or a field, and directions in which it slides are pinned. That can leave one cell's modulus a fifth too high. The moduli are Voigt's averages, an upper bound. Neighbours are counted within 1.32 times the cation's usual distance to its three nearest anions, and their means are over the cations. The mean bond length averages each kind of bond's median. The formation energy is from the elements' crystals and molecules, whose runs had their own cutoff and k-meshes, with no correction. The electrons' responses are plain r²SCAN's. The spectrum is of independent electrons on a finer mesh, with the empty bands raised by HSE06's shift. Tauc's line is fitted where α is 30,000 to 200,000 per cm, and no gap is given where it ends well below the cells' lowest transitions. The index is at 633 nm, from ε∞ in a finite field, with that spectrum's dispersion.", "check_against_measurements": {"summary": "Against measurements on dense films and bulk glasses of oxides and oxynitrides, this method's mean error, and its root-mean-square error in a change, were: density 1% low and 5% (45 cases); Young's modulus 18% low and 21% (29 cases); index 1% high and 3% (34 cases); dielectric constant κ 3% low and 37% (76 cases); Tauc gap 13% low and 23% (31 cases, and 1 with no value). Over amorphous materials of all sorts, they were 1% high and 2% for 50 bond lengths, and 1% high and 13% for 53 coordination numbers. No formation energy or thermal conductivity was compared.", "properties": {"density": {"bar": "met", "least_change_taken_as_resolved": "12%"}, "Young's modulus": {"bar": "missed, with an error in a change of 21% (23% among films), against a bar of 11% and 64% for predicting no change", "least_change_taken_as_resolved": "26%"}, "refractive index": {"bar": "missed, with an error in a change of 4.1% among films, against a bar of 3.5% and 19% for predicting no change", "least_change_taken_as_resolved": "7%"}, "dielectric constant κ": {"bar": "missed, with an error in a change of 37% (45% among films), against a bar of 15% and 90% for predicting no change", "least_change_taken_as_resolved": "45%"}, "Tauc gap": {"bar": "missed, with an error in a change of 23%, against a bar of 9% and 39% for predicting no change", "least_change_taken_as_resolved": "26%"}, "mean bond length": {"bar": "missed, with an error in a change of 2.7% among films, against a bar of 2% and 22% for predicting no change", "least_change_taken_as_resolved": "4%"}, "mean coordination number": {"bar": "missed, with an error in a change of 13% (15% among films), against a bar of 10% and 69% for predicting no change", "least_change_taken_as_resolved": "17%"}}}, "atoms_in_the_cell": {"N": 46, "O": 13, "Si": 36, "Zr": 5}, "density_g_per_cm3": 3.295, "youngs_modulus_gpa": 195.35, "mean_coordination": 4.195, "mean_bond_length_angstrom": 1.801, "formation_energy_ev_per_atom": -1.492, "static_dielectric_constant": 9.894, "refractive_index": 2.056, "tauc_gap_ev": 3.549, "bulk_modulus_gpa": 153.901, "shear_modulus_gpa": 75.808, "electronic_dielectric_constant": 4.071, "hse06_gap_between_levels_at_gamma_ev": 3.575, "failures": [], "structure_from_the_learned_potential": {"cubic_cell_side_angstrom": 10.536, "positions_angstrom": {"N": [[8.178, 10.49, 7.396], [0.192, 1.445, 6.661], [9.619, 9.168, 5.36], [3.356, 9.369, 1.181], [0.851, 9.066, 2.641], [9.56, 6.604, 0.635], [9.85, 2.038, 1.197], [3.01, 1.99, 7.658], [1.533, 10.111, 5.248], [2.026, 6.764, 6.827], [1.846, 2.541, 5.214], [8.046, 5.166, 5.689], [0.992, 0.083, 0.123], [3.569, 4.045, 1.338], [1.633, 6.408, 1.821], [8.307, 8.826, 1.946], [0.313, 4.906, 5.173], [9.94, 6.739, 7.017], [1.251, 8.191, 10.396], [7.325, 7.894, 6.237], [4.105, 1.549, 1.105], [4.275, 10.276, 9.141], [4.567, 6.48, 5.542], [5.984, 5.305, 0.373], [9.026, 3.837, 3.308], [1.105, 4.099, 7.592], [9.747, 1.66, 9.085], [7.287, 6.155, 8.35], [5.497, 3.346, 6.687], [1.637, 5.589, 9.862], [8.28, 2.815, 7.362], [1.535, 2.802, 10.183], [9.691, 4.398, 9.441], [7.578, 2.987, 10.215], [4.942, 7.714, 7.59], [3.913, 5.129, 8.106], [7.269, 8.53, 9.556], [1.722, 9.858, 8.015], [9.809, 6.766, 3.49], [4.657, 5.967, 2.873], [2.77, 4.986, 4.111], [4.326, 3.268, 9.66], [10.229, 1.24, 3.789], [8.012, 0.179, 10.459], [2.369, 7.729, 4.106], [6.966, 2.723, 4.787]], "O": [[7.354, 10.237, 4.751], [4.996, 0.97, 5.389], [6.418, 4.071, 2.49], [2.989, 0.14, 3.274], [4.806, 7.529, 10.027], [9.844, 9.202, 8.818], [7.401, 1.876, 2.093], [1.049, 3.432, 2.872], [7.441, 6.397, 2.368], [5.465, 0.093, 2.958], [5.124, 8.967, 5.025], [5.731, 9.496, 0.839], [4.478, 3.092, 3.845]], "Si": [[8.848, 7.185, 2.08], [1.524, 2.586, 6.913], [4.439, 9.182, 10.38], [3.584, 6.481, 4.169], [6.061, 5.665, 2.029], [0.816, 1.12, 5.094], [7.503, 3.11, 3.26], [3.854, 4.364, 2.972], [0.341, 1.609, 10.417], [8.279, 1.699, 0.652], [2.137, 9.437, 3.871], [1.652, 9.313, 1.078], [10.196, 2.625, 2.77], [0.999, 7.223, 3.064], [8.107, 9.412, 6.013], [9.252, 1.35, 7.428], [5.722, 10.364, 4.507], [6.113, 7.441, 8.813], [3.128, 2.705, 0.326], [9.359, 5.222, 4.411], [1.489, 3.97, 4.367], [3.081, 0.347, 8.24], [7.313, 9.313, 0.632], [7.275, 3.645, 6.233], [0.806, 9.463, 9.384], [4.261, 3.446, 7.943], [8.313, 9.791, 8.983], [5.28, 2.551, 5.158], [0.873, 4.236, 9.301], [4.085, 0.168, 2.053], [0.701, 5.625, 6.737], [0.802, 6.613, 0.4], [8.768, 3.087, 8.975], [8.245, 6.483, 6.879], [3.714, 6.469, 7.077], [5.598, 7.762, 6.022]], "Zr": [[5.713, 3.083, 0.664], [8.094, 5.506, 10.175], [3.767, 5.514, 10.217], [9.485, 9.841, 3.481], [0.824, 8.553, 6.557]]}}, "structure_relaxed_by_dft": {"cubic_cell_side_angstrom": 10.534, "positions_angstrom": {"N": [[8.164, 10.481, 7.405], [0.175, 1.452, 6.653], [9.629, 9.187, 5.372], [3.359, 9.364, 1.186], [0.854, 9.073, 2.64], [9.588, 6.628, 0.629], [9.843, 2.044, 1.195], [3.001, 1.985, 7.657], [1.542, 10.127, 5.243], [2.028, 6.754, 6.835], [1.838, 2.549, 5.219], [8.044, 5.163, 5.686], [0.992, 0.08, 0.112], [3.585, 4.04, 1.33], [1.621, 6.398, 1.847], [8.295, 8.832, 1.966], [0.319, 4.921, 5.163], [9.936, 6.743, 7.01], [1.272, 8.186, 10.391], [7.323, 7.885, 6.239], [4.115, 1.541, 1.097], [4.267, 10.248, 9.12], [4.568, 6.485, 5.535], [5.972, 5.29, 0.345], [9.021, 3.846, 3.299], [1.086, 4.101, 7.599], [9.731, 1.667, 9.095], [7.3, 6.155, 8.356], [5.49, 3.34, 6.684], [1.646, 5.581, 9.87], [8.266, 2.816, 7.37], [1.53, 2.799, 10.179], [9.676, 4.406, 9.467], [7.562, 2.972, 10.225], [4.952, 7.697, 7.592], [3.912, 5.113, 8.084], [7.261, 8.527, 9.567], [1.71, 9.848, 7.995], [9.797, 6.777, 3.491], [4.665, 5.975, 2.866], [2.783, 4.983, 4.114], [4.306, 3.273, 9.653], [10.225, 1.243, 3.78], [8.012, 0.169, 10.467], [2.36, 7.736, 4.129], [6.959, 2.725, 4.782]], "O": [[7.359, 10.236, 4.762], [4.991, 0.968, 5.395], [6.407, 4.079, 2.494], [3.003, 0.143, 3.273], [4.8, 7.518, 10.025], [9.838, 9.189, 8.834], [7.396, 1.876, 2.098], [1.055, 3.431, 2.87], [7.465, 6.369, 2.248], [5.48, 0.093, 2.964], [5.125, 8.964, 5.026], [5.719, 9.492, 0.847], [4.475, 3.08, 3.832]], "Si": [[8.864, 7.203, 2.067], [1.51, 2.59, 6.918], [4.428, 9.168, 10.376], [3.588, 6.482, 4.163], [6.052, 5.664, 1.997], [0.808, 1.131, 5.091], [7.497, 3.113, 3.258], [3.854, 4.363, 2.963], [0.341, 1.61, 10.417], [8.273, 1.692, 0.65], [2.136, 9.447, 3.864], [1.652, 9.314, 1.078], [10.191, 2.634, 2.765], [0.99, 7.235, 3.077], [8.113, 9.4, 6.028], [9.242, 1.348, 7.438], [5.726, 10.363, 4.515], [6.124, 7.428, 8.814], [3.127, 2.7, 0.327], [9.357, 5.229, 4.412], [1.494, 3.975, 4.368], [3.075, 0.334, 8.221], [7.304, 9.312, 0.646], [7.264, 3.643, 6.234], [0.811, 9.449, 9.378], [4.247, 3.429, 7.937], [8.31, 9.786, 8.989], [5.274, 2.549, 5.155], [0.864, 4.237, 9.312], [4.103, 0.165, 2.049], [0.695, 5.624, 6.74], [0.825, 6.613, 0.408], [8.752, 3.095, 8.984], [8.242, 6.476, 6.882], [3.717, 6.463, 7.071], [5.599, 7.758, 6.024]], "Zr": [[5.712, 3.073, 0.671], [8.108, 5.532, 10.21], [3.776, 5.498, 10.181], [9.47, 9.849, 3.496], [0.863, 8.547, 6.519]]}}, "run_times": ["melt and quench on the learned potential PET-MAD-S 1.6 (with VASP's single points, to correct its pressure), 6 runs (100 atoms): 6,387 to 6,764 s each on 4 vCPUs (Intel Xeon).", "r²SCAN+rVV10 relaxation in VASP, 6 runs (100 atoms): 273 to 1,054 s each on 16 vCPUs (AMD EPYC, Intel Xeon).", "r²SCAN response to a field in VASP, 4 runs (100 atoms): 711 to 1,446 s each on 16 vCPUs (AMD EPYC, Intel Xeon).", "r²SCAN+rVV10 force constants in VASP, 4 runs (100 atoms): 343 to 691 s each on 16 vCPUs (AMD EPYC).", "r²SCAN+rVV10 elastic constants in VASP, 6 runs (100 atoms): 478 to 854 s each on 16 vCPUs (AMD EPYC, Intel Xeon).", "HSE06 levels in VASP, 4 runs (100 atoms): 100 to 153 s each on 16 vCPUs (AMD EPYC, Intel Xeon).", "r²SCAN optical spectrum in VASP, 4 runs (100 atoms): 325 to 552 s each on 16 vCPUs (AMD EPYC, Intel Xeon)."]}